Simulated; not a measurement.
{"formula": "CrMnZn", "space_group": "Imm2", "property": "magnetic ground state among collinear orders", "method": {"name": "r²SCAN", "program": "dft", "known_error": "On metals of V to Ni other than oxides and halides in our tests, it told rightly whether a magnet has a net moment or is an antiferromagnet in 82 of 96, made strong magnets' net moments 14% too large on average, and gave moments to 13 of 22 that have no magnetic order. Its competing phases and elements may have used any of our builds. Put on one zero, their energies agreed within 0.13 meV per atom in nine of ten, but about one magnetic run in fifty ended in another state."}, "notes": ["The moments are spins alone, and a site's is that within a sphere whose radius is about 0.4 of its atom's shortest bond.", "Moments that are too large can reverse the polarisation's sign, as they do in iron.", "In our tests r²SCAN made most magnetic metals' net moments too large, a few by over half. A weak moment can be several times too large, and even a large one may not be real.", "r²SCAN's large moments on Cr or Mn made several metals' volumes over 5% too large in our tests."], "caution": "Some of these results are doubtful; see the notes after them.", "structure": {"cell": {"a": 3.05, "b": 3.366, "c": 8.322}, "sites": [["Cr", "2a", 0, 0, 0], ["Mn", "2a", 0, 0, 0.3415], ["Zn", "2a", 0, 0, 0.6714]], "relaxed_in": "r²SCAN", "starting_structure": "a calculated one from the Alexandria database"}, "values": {"magnetic_order": "ferrimagnetic", "kind_of_order_is_decided_in_this_method": true, "net_moment_μB_per_formula_unit": 0.28, "magnetisation_T": 0.076, "site_moments_μB": {"Cr": -3.23, "Mn": 3.7}, "spin_polarisation_at_fermi_level_percent": -35, "list_of_orders": [{"order": "the ground state's order (spins opposed in all of the Cr–Mn pairs at 2.63 Å, all at 2.84 Å and none of the Cr–Cr pairs at 3.35 Å)", "energy_meV_per_magnetic_atom": 0}, {"order": "spins opposed in all of the Cr–Mn pairs at 2.63 Å, none at 2.84 Å and none of the Cr–Cr pairs at 3.35 Å", "energy_meV_per_magnetic_atom": 144}, {"order": "spins opposed in half of the Cr–Mn pairs at 2.63 Å, all at 2.84 Å and all of the Cr–Cr pairs at 3.35 Å", "energy_meV_per_magnetic_atom": 221}]}, "ground_state": {"method": "r²SCAN", "program": "dft", "energy_above_hull_meV_per_atom": 0}, "notes_on_the_results": {"notes": ["By their coarse meshes of k-points, the list's energies can be several meV off.", "The polarisation is averaged over about 0.1 eV, and is negative since it favours the minority spin.", "Spins are opposed in all of the Cr–Mn pairs at 2.63 Å and in all at 2.84 Å.", "This is the lowest state found from 11 collinear starts. The list's distances and energies, per Cr or Mn atom, are from rougher runs with fewer k-points, on the structure relaxed from parallel spins. Some spins of a parallel start turned over by themselves, so there is no relaxed parallel state to compare with. The list leaves out further states, from +297 up."]}}